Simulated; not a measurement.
{"formula": "Na2BaNiH8", "space_group": "P-3m1", "property": "band gap", "method": {"name": "HSE06, without phonons or spin–orbit coupling, but for the values that name the coupling", "program": "dft", "known_error": "In our tests on eight compounds of Cr, Fe, Co or Ni without moments, HSE06's gap was always wider than the measured one, by 0.5 to 2.3 eV, about as much as it lay above plain r²SCAN's."}, "values": {"band_gap_eV": 1.7, "gap_type": "indirect", "valence_top_at": "Γ", "conduction_bottom_at": "M", "least_direct_gap_eV": 2.73, "least_direct_gap_at": "M", "band_gap_with_spin_orbit_eV": 1.7}, "structure": {"cell": {"a": 4.835, "c": 7.31}, "sites": [["Na", "2d", "1/3", "2/3", 0.369], ["Ba", "1a", 0, 0, 0], ["Ni", "1b", 0, 0, 0.5], ["H", "2d", "1/3", "2/3", 0.0735], ["H", "6i", 0.1436, 0.8564, 0.62]], "relaxed_in": "r²SCAN", "starting_structure": "a calculated one from the Alexandria database"}, "ground_state": {"method": "r²SCAN", "program": "dft", "energy_above_hull_meV_per_atom": 26, "band_gap_eV": 1.0, "magnetic_order": "none"}, "notes_on_the_results": {"notes": ["Spin–orbit coupling doesn't change the gap in r²SCAN on this structure, and so is taken not to change HSE06's."]}, "run_times": {"this_property": ["HSE06 single point with band energies (12 atoms, 144 k-points, bands at 1 k-point): 22 s on 16 vCPUs (Intel Xeon).", "r²SCAN+SOC single point with band energies (12 atoms, 144 k-points, with a search for the band edges over many further k-points): 7 s on 16 vCPUs (Intel Xeon).", "Together these used 7.7 vCPU-minutes.", "Of these, the runs added for a study of the band edges with spin–orbit coupling (methods run: r²SCAN+SOC) used 1.9 vCPU-minutes.", "A calculation may also rest on runs that weren't added for it."]}}